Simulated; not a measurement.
{"pair": "Tc–Ba", "atomic_numbers": [43, 56], "series": ["Short-range repulsion between Tc and another atom", "Short-range repulsion between Ba and another atom"], "about": "The energy of two neutral atoms as they're pushed together, over that of the separate atoms in the same method. It sets how an ion scatters and slows in plasma etching, sputtering and implantation. Each value is that of the lowest electronic state found with the nuclei at rest. A real collision can be too fast to stay in that state, and can eject electrons, and in a solid the neighbours change the last few eV.", "method": "All-electron calculations in PySCF, spin-unrestricted, with scalar relativity (spin-free X2C), Gaussian nuclei, density fitting and no spin–orbit coupling. The basis is Dyall's uncontracted all-electron triple-zeta one, to which we added even-tempered diffuse functions, and d and f functions in its gaps. It has no counterpoise correction. Of the functionals, r²SCAN is the main one, and only ωB97M-V has a term for dispersion.", "search": "At each distance r²SCAN searched the spins and the numbers of filled σ, π, δ and φ orbitals, in the like double-zeta basis, with real orbitals and the symmetry C2v. It moved one electron at a time, tried the neighbouring distances' configurations and orbitals, and tried opposite spins on the two atoms. The other methods ranked up to twelve of its configurations within 2 eV of its lowest, in that basis. Its own lowest few and each of theirs were then run in the triple-zeta basis, where each method gives its lowest. They all start from r²SCAN's orbitals, so they can miss a state that it puts higher or lacks, as where Hartree–Fock would part the two spins further, or slide into another of the same symmetry. No solution's stability was tested, so one may be a saddle point, and too high. For each free atom, up to eight within 2 eV were run in every method. A d-block atom was also run from every high-spin filling of its s and d orbitals, and of their hybrids. Under about 100 eV, Hartree–Fock then made a like search of its own for the pair, and gives the lower of its two results. MP2 and CCSD(T) weren't run on that search's states. Since r²SCAN doesn't keep Tc's d⁵s², every method, with MP2 and CCSD(T), was also run under about 15 eV from the free atoms' Hartree–Fock orbitals, with Tc in that state and any spins opposed, and gives its lowest result.", "correlated_methods": "CCSD(T) is unrestricted MP2 in the triple-zeta basis, plus the difference between CCSD(T) and MP2 in the double-zeta one, without its highest empty orbitals. For the pair it's the lowest over the configurations that are lowest in r²SCAN, ωB97M-V or MP2. A run with an amplitude over 0.6 has broken down, and isn't counted, for the pair or for an atom. CCSD(T) also needs the same Hartree–Fock determinant in both bases. So under 100 eV it isn't given where a jump in the difference between their MP2 correlation energies suggests otherwise, as at about 0.2% of points. MP2 and CCSD(T) correlate the outer 35 of the 99 electrons, and are given only at distances where a gap still lies between those and the rest. In MP2 tests of four heavy pairs that freeze shallow shells, that raised the repulsion by up to 4% at 20 to 110 eV, and by up to 16% at a few eV.", "formulas": "ZBL, Kr–C and Molière aren't calculations of this pair. They're the general screened Coulomb formulas that simulators of sputtering and implantation use, with the last two on Firsov's screening length, as in SDTrimSP's manual (Mutzke et al., report IPP 2019-02).", "numerical_checks": "A sample of 89 pairs was searched again, about twice as widely. Atoms with open d shells are the hardest to search, and there is one such atom in 39 of those pairs, and two in 14. Of the sample's 1845 distances, the second search was over 0.05 eV lower at 5 (at worst by 0.08 eV, for Mg–La at 2.2 Å, or 4% of its energy of 2.11 eV), and the first at 4 (at worst by 0.12 eV, for Br–Zr at 2 Å, or 7.1% of its energy of -1.67 eV). At 24 test geometries of 12 pairs, a much finer grid, exact integrals on the same density, and dropping fewer nearly dependent functions each moved r²SCAN's repulsion by at most 0.004 eV, and at most 0.7%.", "lab_check": "This sort of pair hasn't been checked against measurements, which we have only for pairs of noble gases. Pairs of noble gases missed our check against 26 curves of 14 pairs, which were fitted to the scattering of fast beams between 1954 and 1974, and mostly come from one review (Leonas, Sov. Phys. Usp. 15, 266 (1973)). At the middles of those curves, from 0.4 to 78 eV, r²SCAN's closest approach is off by a mean 5.4% (the mark was 5%, the signed mean is +3.7% and the worst 13%), CCSD(T)'s by 5.4% and the ZBL formula's by 9.7%. In its changes between pairs, of a mean 0.61 Å, r²SCAN is off by 21% (the mark was a third), with the right sign in 219 of the 222 over 0.1 Å.", "doubts": ["Some of these results are doubtful; see the notes after them."], "free_atoms_in_r²SCAN": {"Tc": {"spin": 5, "highest_filled_level_eV": -3.62}, "Ba": {"spin": 0, "highest_filled_level_eV": -3.21}}, "energies_eV": [{"distance_Å": 0.35, "r²SCAN": 8926.2, "LDA": 8901.4, "PBE0": 8921.5, "ωB97M-V": 8926.8, "Hartree–Fock": 8945.9, "MP2": 8938.8, "CCSD(T)": 8940.8, "ZBL": 9293.7, "Kr–C": 8601.3, "Molière": 9703.9}, {"distance_Å": 0.4, "r²SCAN": 6159.6, "LDA": 6139.6, "PBE0": 6156.7, "ωB97M-V": 6161.0, "Hartree–Fock": 6178.9, "MP2": 6171.4, "CCSD(T)": 6173.7, "ZBL": 6412.6, "Kr–C": 5895.7, "Molière": 6955.5}, {"distance_Å": 0.45, "r²SCAN": 4443.2, "LDA": 4426.2, "PBE0": 4441.6, "ωB97M-V": 4445.2, "Hartree–Fock": 4463.5, "MP2": 4454.4, "CCSD(T)": 4457.3, "ZBL": 4549.4, "Kr–C": 4149.3, "Molière": 5092.8}, {"distance_Å": 0.5, "r²SCAN": 3293.1, "LDA": 3277.9, "PBE0": 3292.1, "ωB97M-V": 3295.3, "Hartree–Fock": 3314.7, "MP2": 3303.1, "CCSD(T)": 3306.6, "ZBL": 3301.2, "Kr–C": 2984.8, "Molière": 3787.8}, {"distance_Å": 0.6, "r²SCAN": 1870.0, "LDA": 1857.3, "PBE0": 1869.4, "ωB97M-V": 1872.3, "Hartree–Fock": 1890.6, "MP2": 1877.9, "CCSD(T)": 1880.8, "ZBL": 1831.9, "Kr–C": 1627.4, "Molière": 2165.9}, {"distance_Å": 0.7, "r²SCAN": 1080.7, "LDA": 1070.3, "PBE0": 1080.8, "ωB97M-V": 1083.2, "Hartree–Fock": 1099.4, "MP2": 1085.5, "CCSD(T)": 1088.7, "ZBL": 1071.6, "Kr–C": 935.7, "Molière": 1277.3}, {"distance_Å": 0.8, "r²SCAN": 655.1, "LDA": 647.3, "PBE0": 655.5, "ωB97M-V": 657.1, "Hartree–Fock": 671.3, "MP2": 658.7, "CCSD(T)": 661.8, "ZBL": 651.8, "Kr–C": 559.1, "Molière": 769.6}, {"distance_Å": 0.9, "r²SCAN": 415.5, "LDA": 409.3, "PBE0": 416.2, "ωB97M-V": 417.5, "Hartree–Fock": 430.1, "MP2": 418.8, "CCSD(T)": 421.7, "ZBL": 409.0, "Kr–C": 343.6, "Molière": 471.2}, {"distance_Å": 1.0, "r²SCAN": 266.1, "LDA": 260.7, "PBE0": 266.9, "ωB97M-V": 268.2, "Hartree–Fock": 280.4, "MP2": 268.4, "CCSD(T)": 271.4, "ZBL": 263.3, "Kr–C": 215.5, "Molière": 292.1}, {"distance_Å": 1.1, "r²SCAN": 169.3, "LDA": 164.9, "PBE0": 170.0, "ωB97M-V": 171.1, "Hartree–Fock": 181.8, "MP2": 170.9, "CCSD(T)": 173.7, "ZBL": 173.4, "Kr–C": 137.3, "Molière": 182.9}, {"distance_Å": 1.2, "r²SCAN": 108.3, "LDA": 104.7, "PBE0": 108.9, "ωB97M-V": 109.9, "Hartree–Fock": 119.0, "MP2": 109.7, "CCSD(T)": 112.0, "ZBL": 116.5, "Kr–C": 88.54, "Molière": 115.5}, {"distance_Å": 1.3, "r²SCAN": 69.09, "LDA": 65.86, "PBE0": 69.52, "ωB97M-V": 70.37, "Hartree–Fock": 78.45, "MP2": 69.91, "CCSD(T)": 72.02, "ZBL": 79.77, "Kr–C": 57.62, "Molière": 73.46}, {"distance_Å": 1.4, "r²SCAN": 43.13, "LDA": 40.44, "PBE0": 43.45, "ωB97M-V": 44.12, "Hartree–Fock": 51.32, "MP2": 43.72, "CCSD(T)": 45.55, "ZBL": 55.51, "Kr–C": 37.78, "Molière": 46.99}, {"distance_Å": 1.5, "r²SCAN": 26.23, "LDA": 23.83, "PBE0": 26.52, "ωB97M-V": 27.13, "Hartree–Fock": 33.85, "MP2": 26.48, "CCSD(T)": 28.3, "ZBL": 39.22, "Kr–C": 24.92, "Molière": 30.21}, {"distance_Å": 1.6, "r²SCAN": 15.32, "LDA": 13.13, "PBE0": 15.59, "ωB97M-V": 16.16, "Hartree–Fock": 22.55, "MP2": 15.29, "CCSD(T)": 17.12, "ZBL": 28.1, "Kr–C": 16.52, "Molière": 19.51}, {"distance_Å": 1.8, "r²SCAN": 3.932, "LDA": 2.03, "PBE0": 4.207, "ωB97M-V": 4.709, "Hartree–Fock": 10.45, "MP2": 3.504, "CCSD(T)": 5.35, "ZBL": 14.95, "Kr–C": 7.352, "Molière": 8.231}, {"distance_Å": 2.0, "r²SCAN": -0.166, "LDA": -1.878, "PBE0": 0.144, "ωB97M-V": 0.586, "Hartree–Fock": 5.205, "MP2": -0.031, "CCSD(T)": 1.109, "ZBL": 8.267, "Kr–C": 3.315, "Molière": 3.516}, {"distance_Å": 2.2, "r²SCAN": -1.555, "LDA": -3.014, "PBE0": -1.312, "ωB97M-V": -0.766, "Hartree–Fock": 3.001, "MP2": -0.558, "CCSD(T)": -0.345, "ZBL": 4.711, "Kr–C": 1.51, "Molière": 1.517}], "closest_approach": {"about": "The turning point of a head-on collision with that energy in the centre-of-mass frame, by interpolating each method's energies.", "values": [{"energy_eV": 1, "distance_Å": {"r²SCAN": 1.918, "LDA": 1.836, "PBE0": 1.937, "ωB97M-V": 1.966, "MP2": 1.9, "CCSD(T)": 2.009, "ZBL": 2.791, "Kr–C": 2.306, "Molière": 2.3}, "formulas'_errors_in_%_of_r²SCAN's_distance": {"ZBL": 45.5, "Kr–C": 20.2, "Molière": 19.9}, "of_the_methods_but_Hartree–Fock": {"spread_in_%_of_r²SCAN's_distance": 9.0, "against_ZBL": "all stop the atoms closer together"}}, {"energy_eV": 3, "distance_Å": {"r²SCAN": 1.831, "LDA": 1.771, "PBE0": 1.841, "ωB97M-V": 1.859, "MP2": 1.816, "CCSD(T)": 1.886, "ZBL": 2.367, "Kr–C": 2.025, "Molière": 2.038}, "formulas'_errors_in_%_of_r²SCAN's_distance": {"ZBL": 29.3, "Kr–C": 10.6, "Molière": 11.3}, "of_the_methods_but_Hartree–Fock": {"spread_in_%_of_r²SCAN's_distance": 6.3, "against_ZBL": "all stop the atoms closer together"}}, {"energy_eV": 10, "distance_Å": {"r²SCAN": 1.67, "LDA": 1.64, "PBE0": 1.674, "ωB97M-V": 1.683, "Hartree–Fock": 1.812, "MP2": 1.665, "CCSD(T)": 1.697, "ZBL": 1.934, "Kr–C": 1.724, "Molière": 1.755}, "formulas'_errors_in_%_of_r²SCAN's_distance": {"ZBL": 15.8, "Kr–C": 3.2, "Molière": 5.1}, "of_the_methods_but_Hartree–Fock": {"spread_in_%_of_r²SCAN's_distance": 3.4, "against_ZBL": "all stop the atoms closer together"}}, {"energy_eV": 30, "distance_Å": {"r²SCAN": 1.474, "LDA": 1.458, "PBE0": 1.476, "ωB97M-V": 1.48, "Hartree–Fock": 1.529, "MP2": 1.476, "CCSD(T)": 1.488, "ZBL": 1.58, "Kr–C": 1.455, "Molière": 1.502}, "formulas'_errors_in_%_of_r²SCAN's_distance": {"ZBL": 7.2, "Kr–C": -1.2, "Molière": 1.9}, "of_the_methods_but_Hartree–Fock": {"spread_in_%_of_r²SCAN's_distance": 2.1, "against_ZBL": "all stop the atoms closer together"}}, {"energy_eV": 100, "distance_Å": {"r²SCAN": 1.218, "LDA": 1.21, "PBE0": 1.219, "ωB97M-V": 1.221, "Hartree–Fock": 1.242, "MP2": 1.221, "CCSD(T)": 1.226, "ZBL": 1.24, "Kr–C": 1.172, "Molière": 1.232}, "formulas'_errors_in_%_of_r²SCAN's_distance": {"ZBL": 1.8, "Kr–C": -3.8, "Molière": 1.1}, "of_the_methods_but_Hartree–Fock": {"spread_in_%_of_r²SCAN's_distance": 1.3, "against_ZBL": "all stop the atoms closer together"}}, {"energy_eV": 300, "distance_Å": {"r²SCAN": 0.973, "LDA": 0.969, "PBE0": 0.974, "ωB97M-V": 0.975, "Hartree–Fock": 0.984, "MP2": 0.975, "CCSD(T)": 0.977, "ZBL": 0.97, "Kr–C": 0.929, "Molière": 0.994}, "formulas'_errors_in_%_of_r²SCAN's_distance": {"ZBL": -0.3, "Kr–C": -4.6, "Molière": 2.2}, "of_the_methods_but_Hartree–Fock": {"spread_in_%_of_r²SCAN's_distance": 0.9, "against_ZBL": "they disagree on the sign"}}, {"energy_eV": 1000, "distance_Å": {"r²SCAN": 0.715, "LDA": 0.713, "PBE0": 0.715, "ωB97M-V": 0.715, "Hartree–Fock": 0.719, "MP2": 0.716, "CCSD(T)": 0.716, "ZBL": 0.713, "Kr–C": 0.688, "Molière": 0.748}, "formulas'_errors_in_%_of_r²SCAN's_distance": {"ZBL": -0.2, "Kr–C": -3.8, "Molière": 4.6}, "of_the_methods_but_Hartree–Fock": {"spread_in_%_of_r²SCAN's_distance": 0.5, "against_ZBL": "they disagree on the sign"}}, {"energy_eV": 3000, "distance_Å": {"r²SCAN": 0.516, "LDA": 0.515, "PBE0": 0.516, "ωB97M-V": 0.516, "Hartree–Fock": 0.517, "MP2": 0.516, "CCSD(T)": 0.517, "ZBL": 0.516, "Kr–C": 0.4992, "Molière": 0.541}, "formulas'_errors_in_%_of_r²SCAN's_distance": {"ZBL": -0.1, "Kr–C": -3.2, "Molière": 4.8}, "of_the_methods_but_Hartree–Fock": {"spread_in_%_of_r²SCAN's_distance": 0.3, "against_ZBL": "they disagree on the sign"}}]}, "momentum_transfer_cross_section": {"about": "The classical scattering integral of 1 − cos θ over the impact area, at that energy in the centre-of-mass frame, by our own quadrature. A calculated curve counts only where it's positive, so the pair's attraction is left out. The nuclear stopping is the energy that the moving atom loses to one at rest, integrated over the impact area, and so is that area times half its loss in a head-on collision. It's for the elements' mean masses, and leaves out electronic stopping.", "values": [{"energy_eV": 100, "area_Å²": {"r²SCAN": 5.3, "LDA": 5.23, "PBE0": 5.31, "ωB97M-V": 5.32, "MP2": 5.33, "CCSD(T)": 5.36, "ZBL": 5.58, "Kr–C": 4.92, "Molière": 5.36}, "formulas'_errors_in_%_of_r²SCAN's_area": {"ZBL": 5.2, "Kr–C": -7.2, "Molière": 1.2}, "nuclear_stopping": {"Tc on Ba": {"energy_in_the_laboratory_eV": 171, "eV_Å²": {"r²SCAN": 441.0, "ZBL": 464.0}}, "Ba on Tc": {"energy_in_the_laboratory_eV": 240, "eV_Å²": {"r²SCAN": 619.0, "ZBL": 651.0}}}}, {"energy_eV": 300, "area_Å²": {"r²SCAN": 3.5, "LDA": 3.47, "PBE0": 3.5, "ωB97M-V": 3.51, "MP2": 3.51, "CCSD(T)": 3.53, "ZBL": 3.48, "Kr–C": 3.17, "Molière": 3.59}, "formulas'_errors_in_%_of_r²SCAN's_area": {"ZBL": -0.5, "Kr–C": -9.2, "Molière": 2.6}, "nuclear_stopping": {"Tc on Ba": {"energy_in_the_laboratory_eV": 514, "eV_Å²": {"r²SCAN": 873.0, "ZBL": 869.0}}, "Ba on Tc": {"energy_in_the_laboratory_eV": 721, "eV_Å²": {"r²SCAN": 1220.0, "ZBL": 1220.0}}}}, {"energy_eV": 1000, "area_Å²": {"r²SCAN": 1.97, "LDA": 1.96, "PBE0": 1.97, "ωB97M-V": 1.97, "MP2": 1.97, "CCSD(T)": 1.98, "ZBL": 1.95, "Kr–C": 1.8, "Molière": 2.12}, "formulas'_errors_in_%_of_r²SCAN's_area": {"ZBL": -1.2, "Kr–C": -8.4, "Molière": 7.5}, "nuclear_stopping": {"Tc on Ba": {"energy_in_the_laboratory_eV": 1713, "eV_Å²": {"r²SCAN": 1640.0, "ZBL": 1620.0}}, "Ba on Tc": {"energy_in_the_laboratory_eV": 2403, "eV_Å²": {"r²SCAN": 2300.0, "ZBL": 2270.0}}}}, {"energy_eV": 3000, "area_Å²": {"r²SCAN": 1.07, "LDA": 1.06, "PBE0": 1.07, "ωB97M-V": 1.07, "MP2": 1.07, "CCSD(T)": 1.07, "ZBL": 1.06, "Kr–C": 0.987, "Molière": 1.17}, "formulas'_errors_in_%_of_r²SCAN's_area": {"ZBL": -1.1, "Kr–C": -7.6, "Molière": 9.6}, "nuclear_stopping": {"Tc on Ba": {"energy_in_the_laboratory_eV": 5139, "eV_Å²": {"r²SCAN": 2670.0, "ZBL": 2640.0}}, "Ba on Tc": {"energy_in_the_laboratory_eV": 7208, "eV_Å²": {"r²SCAN": 3740.0, "ZBL": 3700.0}}}}]}, "electronic_states": {"about": "In r²SCAN. The screening is the energy as a share of the bare nuclei's repulsion. The spin is the excess of electrons with one spin over those with the other, or 2S. Where S² is well over S(S + 1), the determinant mixes several spin states, and its spin needn't be the true ground state's. Other methods' spins are given where their lowest configuration's differs. A dipole is positive if the second atom's end is. The next configuration's energy is over the lowest's, and is given only where one that was run lies within 1 eV. It has to differ in its numbers of σ, π, δ or φ electrons, or of doubly filled orbitals.", "values": [{"distance_Å": 0.35, "screening": 0.0901, "electrons": "36 σ, 40 π, 19 δ, 4 φ", "spin": 1, "S²": 0.75, "highest_filled_level_eV": -3.21, "dipole_D": -4.61, "starts_tried": 14}, {"distance_Å": 0.4, "screening": 0.0711, "electrons": "36 σ, 39 π, 20 δ, 4 φ", "spin": 1, "S²": 0.76, "highest_filled_level_eV": -3.73, "dipole_D": -4.3, "next_configuration_eV": 0.99, "starts_tried": 15}, {"distance_Å": 0.45, "screening": 0.0577, "electrons": "36 σ, 39 π, 20 δ, 4 φ", "spin": 1, "S²": 0.75, "highest_filled_level_eV": -3.96, "dipole_D": -4.12, "starts_tried": 15}, {"distance_Å": 0.5, "screening": 0.0475, "electrons": "36 σ, 40 π, 20 δ, 3 φ", "spin": 1, "S²": 0.75, "highest_filled_level_eV": -5.29, "dipole_D": -3.02, "starts_tried": 18}, {"distance_Å": 0.6, "screening": 0.0324, "electrons": "37 σ, 41 π, 20 δ, 1 φ", "spin": 3, "S²": 3.75, "highest_filled_level_eV": -4.23, "dipole_D": -0.22, "spin_in_other_methods": {"Hartree–Fock": 5}, "next_configuration_eV": 0.26, "starts_tried": 29}, {"distance_Å": 0.7, "screening": 0.0218, "electrons": "38 σ, 44 π, 17 δ", "spin": 1, "S²": 0.93, "highest_filled_level_eV": -3.61, "dipole_D": 0.36, "next_configuration_eV": 0.19, "starts_tried": 21}, {"distance_Å": 0.8, "screening": 0.0151, "electrons": "38 σ, 45 π, 16 δ", "spin": 1, "S²": 0.76, "highest_filled_level_eV": -2.36, "dipole_D": 1.58, "next_configuration_eV": 0.13, "starts_tried": 10}, {"distance_Å": 0.9, "screening": 0.0108, "electrons": "39 σ, 44 π, 16 δ", "spin": 1, "S²": 0.75, "highest_filled_level_eV": -2.29, "dipole_D": -1.17, "starts_tried": 8}, {"distance_Å": 1.0, "screening": 0.00767, "electrons": "39 σ, 44 π, 16 δ", "spin": 1, "S²": 0.75, "highest_filled_level_eV": -3.14, "dipole_D": 1.49, "starts_tried": 7}, {"distance_Å": 1.1, "screening": 0.00537, "electrons": "39 σ, 44 π, 16 δ", "spin": 1, "S²": 0.75, "highest_filled_level_eV": -4.13, "dipole_D": 1.29, "starts_tried": 7}, {"distance_Å": 1.2, "screening": 0.00375, "electrons": "39 σ, 44 π, 16 δ", "spin": 1, "S²": 0.76, "highest_filled_level_eV": -5.4, "dipole_D": 0.89, "next_configuration_eV": 0.89, "starts_tried": 8}, {"distance_Å": 1.3, "screening": 0.00259, "electrons": "40 σ, 43 π, 16 δ", "spin": 1, "S²": 0.75, "highest_filled_level_eV": -4.8, "dipole_D": 0.4, "next_configuration_eV": 0.3, "starts_tried": 9}, {"distance_Å": 1.4, "screening": 0.00174, "electrons": "40 σ, 44 π, 15 δ", "spin": 1, "S²": 0.75, "highest_filled_level_eV": -4.74, "dipole_D": 0.18, "next_configuration_eV": 0.37, "starts_tried": 12}, {"distance_Å": 1.5, "screening": 0.00113, "electrons": "40 σ, 44 π, 15 δ", "spin": 1, "S²": 0.75, "highest_filled_level_eV": -4.23, "dipole_D": 0.38, "next_configuration_eV": 0.82, "starts_tried": 14}, {"distance_Å": 1.6, "screening": 0.000707, "electrons": "40 σ, 44 π, 15 δ", "spin": 1, "S²": 0.75, "highest_filled_level_eV": -3.63, "dipole_D": 0.71, "starts_tried": 14}, {"distance_Å": 1.8, "screening": 0.000204, "electrons": "40 σ, 44 π, 15 δ", "spin": 1, "S²": 0.76, "highest_filled_level_eV": -2.84, "dipole_D": 1.64, "spin_in_other_methods": {"Hartree–Fock": 3}, "starts_tried": 17}, {"distance_Å": 2.0, "screening": -9.59e-06, "electrons": "40 σ, 44 π, 15 δ", "spin": 1, "S²": 0.76, "highest_filled_level_eV": -2.4, "dipole_D": 2.74, "spin_in_other_methods": {"Hartree–Fock": 3}, "next_configuration_eV": 0.22, "starts_tried": 21}, {"distance_Å": 2.2, "screening": -9.87e-05, "electrons": "41 σ, 44 π, 14 δ", "spin": 3, "S²": 3.9, "highest_filled_level_eV": -3.27, "dipole_D": 5.95, "next_configuration_eV": 0.52, "starts_tried": 24}]}, "convergence_with_the_basis": [{"distance_Å": 0.5, "r²SCAN_eV": {"double_zeta": 3332.8, "triple_zeta": 3293.1, "quadruple_zeta": 3272.5}, "triple_over_quadruple_in_%": 0.6}, {"distance_Å": 1.0, "r²SCAN_eV": {"double_zeta": 271.8, "triple_zeta": 266.1, "quadruple_zeta": 264.1}, "triple_over_quadruple_in_%": 0.7}, {"distance_Å": 1.5, "r²SCAN_eV": {"double_zeta": 27.07, "triple_zeta": 26.23, "quadruple_zeta": 25.99}, "triple_over_quadruple_in_%": 0.9}, {"distance_Å": 1.8, "r²SCAN_eV": {"double_zeta": 4.328, "triple_zeta": 3.932, "quadruple_zeta": 3.819}, "triple_over_quadruple_in_%": 3.0}], "against_VASP": {"about": "How close VASP's PAW files can come. These are other runs than those above: r²SCAN without spin and with Fermi smearing of 0.3 eV, for the pair and its atoms, so that both codes treat spin and occupations alike. The values are free energies. VASP had its PBE-made files, a cubic box of 11 Å and the stated cutoff. Its error is against PySCF with all electrons, and includes those of its frozen cores, its overlapping spheres, its cutoff and its box, and that of PySCF's basis. The box's reached 3.5% in tests with Cs, at 3 eV. VASP's error is given as a percentage only where the all-electron repulsion is over 3 eV. A null is a run that didn't converge or finish, as VASP's may not where its spheres overlap far.", "values": [{"distance_Å": 1.1, "all_electrons_eV": 166.9, "VASP_eV": {"Tc and Ba_sv at 400 eV": 136.1, "Tc_pv and Ba_sv at 400 eV": 201.9, "Tc_sv_GW and Ba_sv_GW at 900 eV": 171.9}, "error_in_%": {"Tc and Ba_sv at 400 eV": -18.5, "Tc_pv and Ba_sv at 400 eV": 20.9, "Tc_sv_GW and Ba_sv_GW at 900 eV": 3.0}}, {"distance_Å": 1.2, "all_electrons_eV": 105.9, "VASP_eV": {"Tc and Ba_sv at 400 eV": 98.4, "Tc_pv and Ba_sv at 400 eV": 138.0, "Tc_sv_GW and Ba_sv_GW at 900 eV": 109.8}, "error_in_%": {"Tc and Ba_sv at 400 eV": -7.1, "Tc_pv and Ba_sv at 400 eV": 30.4, "Tc_sv_GW and Ba_sv_GW at 900 eV": 3.7}}, {"distance_Å": 1.3, "all_electrons_eV": 66.24, "VASP_eV": {"Tc and Ba_sv at 400 eV": 70.4, "Tc_pv and Ba_sv at 400 eV": 92.25, "Tc_sv_GW and Ba_sv_GW at 900 eV": 68.5}, "error_in_%": {"Tc and Ba_sv at 400 eV": 6.3, "Tc_pv and Ba_sv at 400 eV": 39.3, "Tc_sv_GW and Ba_sv_GW at 900 eV": 3.4}}, {"distance_Å": 1.4, "all_electrons_eV": 40.41, "VASP_eV": {"Tc and Ba_sv at 400 eV": 48.53, "Tc_pv and Ba_sv at 400 eV": 59.74, "Tc_sv_GW and Ba_sv_GW at 900 eV": 41.56}, "error_in_%": {"Tc and Ba_sv at 400 eV": 20.1, "Tc_pv and Ba_sv at 400 eV": 47.8, "Tc_sv_GW and Ba_sv_GW at 900 eV": 2.9}}, {"distance_Å": 1.5, "all_electrons_eV": 23.67, "VASP_eV": {"Tc and Ba_sv at 400 eV": 31.64, "Tc_pv and Ba_sv at 400 eV": 36.99, "Tc_sv_GW and Ba_sv_GW at 900 eV": 24.21}, "error_in_%": {"Tc and Ba_sv at 400 eV": 33.7, "Tc_pv and Ba_sv at 400 eV": 56.3, "Tc_sv_GW and Ba_sv_GW at 900 eV": 2.3}}, {"distance_Å": 1.6, "all_electrons_eV": 12.81, "VASP_eV": {"Tc and Ba_sv at 400 eV": 19.21, "Tc_pv and Ba_sv at 400 eV": 21.52, "Tc_sv_GW and Ba_sv_GW at 900 eV": 13.05}, "error_in_%": {"Tc and Ba_sv at 400 eV": 50.0, "Tc_pv and Ba_sv at 400 eV": 68.0, "Tc_sv_GW and Ba_sv_GW at 900 eV": 1.9}}, {"distance_Å": 1.8, "all_electrons_eV": 1.433, "VASP_eV": {"Tc and Ba_sv at 400 eV": 4.811, "Tc_pv and Ba_sv at 400 eV": 5.026, "Tc_sv_GW and Ba_sv_GW at 900 eV": 1.488}}, {"distance_Å": 2.0, "all_electrons_eV": -2.73, "VASP_eV": {"Tc and Ba_sv at 400 eV": -1.01, "Tc_pv and Ba_sv at 400 eV": -1.093, "Tc_sv_GW and Ba_sv_GW at 900 eV": -2.704}}, {"distance_Å": 2.2, "all_electrons_eV": -3.788, "VASP_eV": {"Tc and Ba_sv at 400 eV": -2.9, "Tc_pv and Ba_sv at 400 eV": -2.963, "Tc_sv_GW and Ba_sv_GW at 900 eV": -3.767}}, {"distance_Å": 2.4, "all_electrons_eV": -3.725, "VASP_eV": {"Tc and Ba_sv at 400 eV": -3.273, "Tc_pv and Ba_sv at 400 eV": -3.293, "Tc_sv_GW and Ba_sv_GW at 900 eV": -3.704}}]}, "notes_on_the_results": {"doubts": ["r²SCAN's lowest free Tc atom has a hybrid of s and dz², where Hartree–Fock's and CCSD(T)'s is d⁵s². So their curves end in unlike atoms, and r²SCAN's last few eV are less sure, as are the formulas' errors against them.", "At 0.6, 2, 2.2 Å a coupled-cluster amplitude is over 0.25, so one determinant describes the pair poorly, and MP2 and CCSD(T) are less sure there.", "At 1.6, 1.8 Å MP2 is over 1.5 eV and over 10% from CCSD(T), so its second order isn't enough there."]}, "run_times": ["a free atom's levels in PySCF, in r²SCAN and then Hartree–Fock, to choose its frozen core, 2 runs (1 atoms): 6 s each on 16 vCPUs (AMD EPYC).", "all-electron runs of a free atom in PySCF: a search of its configurations in r²SCAN, and then LDA, PBE0, ωB97M-V, Hartree–Fock, MP2 and CCSD(T), 2 runs (1 atoms): 74 to 128 s each on 16 vCPUs (AMD EPYC, Intel Xeon).", "all-electron runs of the pair at each distance in PySCF: a search of its configurations in r²SCAN, and then LDA, PBE0, ωB97M-V, Hartree–Fock, MP2 and CCSD(T) (2 atoms): 8,056 s on 32 vCPUs (Intel Xeon).", "a search of the pair's configurations, in all-electron Hartree–Fock in PySCF (2 atoms): 3,868 s on 16 vCPUs (AMD EPYC).", "all-electron runs of a free atom in PySCF, from each high-spin filling of its s and d orbitals: r²SCAN, LDA, PBE0, ωB97M-V, Hartree–Fock, MP2 and CCSD(T) (1 atoms): 650 s on 16 vCPUs (Intel Xeon).", "all-electron runs of the pair in PySCF, in each method, from its free atoms' Hartree–Fock orbitals (2 atoms): 2,587 s on 16 vCPUs (Intel Xeon).", "all-electron r²SCAN single points without spin in PySCF, of the pair and its atoms (2 atoms): 210 s on 16 vCPUs (AMD EPYC)."]}